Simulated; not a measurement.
{"formula": "NbPt6Zn", "space_group": "P4/mmm", "property": "electric field gradients and quadrupole couplings", "method": {"name": "r²SCAN", "program": "dft", "known_error": "These runs use's own PAW data, which differ from the ground state's."}, "notes": ["The gradients are for atoms at rest. Vzz is the tensor's principal value of largest size. A coupling is the size of eQVzz/h, for the isotope's tabulated quadrupole moment Q (Stone, IAEA, INDC(NDS)-0833, 2021). A site's number counts its element's sites in the structure's order.", "Spin–orbit coupling is left out, which can move the gradients at and beside Pt. In our tests it moved some heavy elements' by next to nothing, and Bi's in Bi₂Se₃ by over half."], "caution": "Some of these results are doubtful; see the notes after them.", "values": {"sites": {"Nb": {"Vzz_1e21_V_per_m2": 0.46, "asymmetry": 0.0, "isotope": "93Nb", "quadrupole_coupling_size_MHz": 3.54, "highest_NQR_line_MHz": 0.591}, "Pt1": {"Vzz_1e21_V_per_m2": -6.32, "asymmetry": 0.0, "Vzz_axis": "along c"}, "Pt2": {"Vzz_1e21_V_per_m2": -5.48, "asymmetry": 0.0, "Vzz_axis": "along c"}, "Pt3": {"Vzz_1e21_V_per_m2": -9.24, "asymmetry": 0.11, "Vzz_axis": "at right angles to c"}, "Zn": {"Vzz_1e21_V_per_m2": 0.96, "asymmetry": 0.0, "isotope": "67Zn", "quadrupole_coupling_size_MHz": 2.84, "highest_NQR_line_MHz": 0.851}}}, "structure": {"cell": {"a": 3.95, "c": 7.796}, "sites": [["Nb", "1a", 0, 0, 0], ["Pt", "1c", 0.5, 0.5, 0], ["Pt", "1d", 0.5, 0.5, 0.5], ["Pt", "4i", 0, 0.5, 0.2482], ["Zn", "1b", 0, 0, 0.5]], "relaxed_in": "r²SCAN", "starting_structure": "a calculated one from the Alexandria database"}, "ground_state": {"method": "r²SCAN", "program": "dft", "energy_above_hull_meV_per_atom": 0, "magnetic_order": "none"}, "notes_on_the_results": {"notes": ["By Löwdin's projections in the DFT code, Pt1's d orbitals hold 8.93 electrons, and dxy + dx²−y² − (dxz + dyz)/2 − dz² is −0.04, with z along the axis of Vzz; Pt2's d orbitals hold 9.10 electrons, and dxy + dx²−y² − (dxz + dyz)/2 − dz² is +0.13, with z along the axis of Vzz; Pt3's d orbitals hold 8.99 electrons, and dxy + dx²−y² − (dxz + dyz)/2 − dz² is +0.02, with z along the axis of Vzz. These counts move charge from anions to cations, so they compare only between sites with like neighbours, and to about 0.03 electron. A positive imbalance makes Vzz more positive, but uneven p orbitals, which aren't counted, often outweigh it.", "The gradient at Pt1, Pt2 and Pt3 is what is left of large parts that cancel.", "At Nb and Zn, a coarser mesh of k-points may change the gradient by up to a quarter, or by 0.04 × 10²¹ V/m² where it is small.", "We haven't compared a gradient at Pt1, Pt2 and Pt3 with measurement, so the known error doesn't cover it."]}, "run_times": {"this_property": ["r²SCAN single point with electric field gradients (8 atoms, 3,150 k-points): 75 s on 4 vCPUs (Intel Xeon).", "r²SCAN single point with electric field gradients on a coarser k-mesh as a check (8 atoms, 1,536 k-points): 24 s on 4 vCPUs (Intel Xeon).", "r²SCAN single point (8 atoms, 810 k-points): 28 s on 4 vCPUs (AMD EPYC).", "Together these used 8.5 vCPU-minutes."]}}